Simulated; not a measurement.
{"formula": "Cs2PuCl5", "space_group": "Pnma", "property": "magnetic ground state among collinear orders", "method": {"name": "r²SCAN+U (U = 1 eV on Pu)", "program": "dft", "known_error": "Our tests don't give its error for the magnetic order of a compound of Np or Pu, and it can choose the wrong order, or give one to a crystal that really has none."}, "notes": ["The moments are spins alone, and a site's is that within a sphere whose radius is about 0.4 of its atom's shortest bond.", "The values with spin–orbit coupling rest on a further run, with no atom moved and the spins started along c. All the others leave it out. A small change in an actinide's spin doesn't show that the coupling matters little.", "The moments on plutonium are the spins alone, without the orbital moment, which opposes the spin and is usually as large or larger. The real moments on plutonium, and their order, may be quite different, or they may vanish. With five 5f electrons plutonium's real moment is about 1 μB at most, and with six it is zero, so a larger spin here doesn't mean a larger real moment.", "With spin–orbit coupling a gap in r²SCAN+U is usually too narrow, so it needn't be nearer the real one than the gap without."], "caution": "Some of these results are doubtful; see the notes after them.", "values": {"magnetic_order": "ferromagnetic", "kind_of_order_is_decided_in_this_method": false, "net_moment_μB_per_formula_unit": 5.0, "magnetisation_T": 0.2, "site_moments_μB": {"Pu": 4.67}, "with_spin_orbit": {"sizes_of_spin_moments_μB": {"Pu": 4.51}, "net_spin_moment_μB_per_formula_unit": 4.85}, "without_it_on_the_same_k_points": {"sizes_of_spin_moments_μB": {"Pu": 4.67}, "net_spin_moment_μB_per_formula_unit": 5.0}, "list_of_orders": [{"order": "spins opposed in none of the Pu–Pu pairs at 5.64 Å and half at 7.47 Å", "energy_meV_per_magnetic_atom": -0.1}, {"order": "parallel spins", "energy_meV_per_magnetic_atom": 0}, {"order": "spins opposed in none of the Pu–Pu pairs at 5.64 Å and all at 7.47 Å", "energy_meV_per_magnetic_atom": 0.1}, {"order": "spins opposed in 1/4 of the Pu–Pu pairs at 5.64 Å and 1/4 at 7.47 Å", "energy_meV_per_magnetic_atom": 0.9}, {"order": "spins opposed in all of the Pu–Pu pairs at 5.64 Å and half at 7.47 Å", "energy_meV_per_magnetic_atom": 3.9}]}, "structure": {"cell": {"a": 9.703, "b": 7.648, "c": 15.441}, "sites": [["Cs", "4c", 0.0281, 0.25, 0.2103], ["Cs", "4c", 0.3312, 0.25, 0.9166], ["Pu", "4c", 0.3145, 0.25, 0.5661], ["Cl", "4a", 0, 0, 0], ["Cl", "4c", 0.2094, 0.25, 0.4029], ["Cl", "4c", 0.4767, 0.25, 0.7064], ["Cl", "8d", 0.1542, 0.5121, 0.6184]], "relaxed_in": "r²SCAN+U (U = 1 eV on Pu)", "starting_structure": "a calculated one from the Alexandria database"}, "ground_state": {"method": "r²SCAN+U", "program": "dft", "energy_above_hull_meV_per_atom": 1}, "notes_on_the_results": {"notes": ["By their coarse meshes of k-points, the list's energies can be several meV off.", "The magnetic order is undecided, since the lowest states are too close to rank with confidence. One of them has opposed spins and no net moment, and the values are for another. The pairs that Cl bridges at over 140° are Pu–Cl–Pu at 5.64 Å (180°).", "This is the lowest state found from 11 collinear starts. The list's distances and energies, per Pu, are from rougher runs with fewer k-points, on the structure relaxed from parallel spins. The differences below zero are too small for those runs to tell, and the lowest had no final run. The list leaves out further states, from +2.1 up.", "An order of the f orbitals shifts atoms by up to 0.04 Å, which is averaged out in the structure that is given. Before that averaging, Pu has 6 Cl at 2.66 to 2.84 Å.", "The electrons with a U may settle in several states, and this is the lowest that a search found in this cell. The orbitals with a U have less symmetry than the starting structure, and the atoms were free to follow. A run that starts from free atoms' orbitals, with high parallel spins, ends instead in another insulating state. That lies 2 meV per atom above the lowest state that a search of the orbitals finds, with both on a starting guess that a learned potential had relaxed and DFT hadn't.", "The ground state's band edges weren't searched for again with spin–orbit coupling, so its gap with that may be too wide."]}}